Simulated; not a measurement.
{"material": "Mo₂B on O-terminated diamond(001)", "family": "contacts to diamond", "design": {"semiconductor": "diamond", "face": "(001)", "contact": "Mo2B", "termination": "O"}, "name": "Mo₂B on O-terminated diamond(001)", "semiconductor": "diamond", "semiconductor_face": "(001)", "contact": "Mo2B", "contact_structure": "relaxed from COD 1511240", "contact_space_group": "I4/mcm", "spin": "none, so any magnetic order is left out", "terminating_element": "O", "segregated_element": null, "method": "Periodic cells of alternating semiconductor and contact, each with two interfaces and its own orientation of the contact, which takes the strain. The learned potential PET-MAD chose each cell's endings and arrangement. Our DFT code then relaxed all but the semiconductor's middle in r²SCAN (PAW, 480 eV). A barrier joins r²SCAN's Fermi level to the bulk's HSE06 band edges through the electrostatic potential in that middle, with spin–orbit coupling in the valence edge. It and the interface energy are means of the cell's two interfaces. The interface energy is against the bulk semiconductor and the strained contact, whose strain energy is the learned potential's, at the chemical potentials given, which are in the middle of any range that is left free, and against the pure element for any added atoms. That with no reservoir has each cell at the potentials that favour it least, of those that the two crystals allow. A relaxation has settled once its forces are under 0.12 eV/Å and the next step promises under 0.03 eV, or once they are under 0.35 eV/Å and two steps have gained under 0.03 eV.", "check_against_measurements": {"summary": "This method failed its comparison with measurements on such contacts. Against published hole barriers of 38 contacts on bare or terminated diamond, it was 0.62 eV off (root mean square), and 0.31 eV too high on average. The difference between two contacts or terminations was 0.66 eV off, which ties with the 0.67 eV of predicting none. Compounds and interface energies are unchecked. That comparison came before terminated faces were made to keep their order, and a rerun of most of those cases was no better. The calculated gap is 5.30 eV, against a measured 5.47 (as quoted by Baumann and Nemanich, Journal of Applied Physics 83, 2072, 1998). So these values are this method's, and aren't known to be a real contact's.", "properties": {}}, "notes": ["with one cell, the barrier is that of the arrangement found, and another search could give a different one", "the interface energy includes the added atoms' binding, against their own gas or crystal, so it can be negative", "every interface is clean and at 0 K; the search lets the outer 3 to 4 Å of each crystal mix, which for a reactive metal can take up most or all of the contact, as that may be only 11 Å thick", "the search is short and can miss the lowest arrangement, and the barriers have no image lowering or band bending", "the k-mesh is shifted to leave out the zone's centre, so states at a band's very edge aren't sampled; a negative barrier means that the Fermi level lies in the band, and its size is rough", "VASP supplied the band edges' small steps from the k-mesh to the true extrema, and the spin–orbit shift", "each face has one terminating atom for each of its outer atoms, and the search favoured arrangements that keep that layer on it under the contact"], "electron_barrier_eV": 2.83, "hole_barrier_eV": 2.47, "hse06_band_gap_eV": 5.3, "interface_energy_J_per_m2": -0.93, "interface_energy_with_no_reservoir_J_per_m2": -0.93, "values_are": "means over the cells", "cells_without_a_result": 0, "barrier_standard_error_eV": 0.52, "barrier_standard_error_is": "from the 0.52 eV by which such a contact's cells usually scatter", "chemical_potentials_against_the_elements_eV": {"C": 0.0, "Mo": -0.25, "B": -0.49}, "cells": [{"contact_face": "(110)", "contact_strains_percent": [6.0, -3.6], "area_angstrom2": 38.0, "formula": "C132B16Mo32O12", "electron_barrier_eV": 2.83, "hole_barrier_eV": 2.47, "interface_energy_J_per_m2": -0.93, "k_mesh": [6, 4, 1], "largest_force_eV_per_angstrom": 0.347, "relaxation_settled": true, "thickest_mixed_layer_angstrom": 0.0, "contact_atoms": 48, "contact_atoms_over_3.6_angstrom_from_the_semiconductors": 42, "structure_from_the_learned_potential": {"lattice_angstrom": [[5.035, 0.0, 0.0], [0.0, 7.553, 0.0], [2.477, 1.137, 38.51]], "species": ["Mo", "Mo", "B", "B", "B", "B", "Mo", "Mo", "Mo", "Mo", "Mo", "Mo", "O", "O", "O", "O", "O", "O", "C", "C", "C", "C", "C", "C", "C", "C", "C", "C", "C", "C", "C", "C", "C", "C", "C", "C", "C", "C", "C", "C", "C", "C", "C", "C", "C", "C", "C", "C", "C", "C", "C", "C", "C", "C", "C", "C", "C", "C", "C", "C", "C", "C", "C", "C", "C", "C", "C", "C", "C", "C", "C", "C", "C", "C", "C", "C", "C", "C", "C", "C", "C", "C", "C", "C", "C", "C", "C", "C", "C", "C", "C", "C", "C", "C", "C", "C", "C", "C", "C", "C", "C", "C", "C", "C", "C", "C", "C", "C", "C", "C", "C", "C", "C", "C", "C", "C", "C", "C", "C", "C", "C", "C", "C", "C", "C", "C", "C", "C", "C", "C", "C", "C", "C", "C", "C", "C", "C", "C", "C", "C", "C", "C", "C", "C", "C", "C", "C", "C", "C", "C", "O", "O", "O", "O", "O", "O", "Mo", "Mo", "B", "B", "B", "B", "Mo", "Mo", "Mo", "Mo", "Mo", "Mo", "Mo", "Mo", "B", "B", "B", "B", "Mo", "Mo", "Mo", "Mo", "Mo", "Mo", "Mo", "Mo", "B", "B", "B", "B", "Mo", "Mo", "Mo", "Mo", "Mo", "Mo"], "cartesian_positions_angstrom": [[0.056, 1.338, -14.173], [2.573, 5.115, -14.156], [1.366, 3.14, -13.583], [3.777, 3.139, -13.581], [4.061, 6.956, -13.569], [1.083, 6.954, -13.565], [0.049, 4.996, -12.973], [2.571, 1.227, -12.95], [2.584, 6.377, -11.797], [2.569, 3.732, -11.713], [0.063, 2.641, -11.622], [0.067, 7.435, -11.553], [1.312, 6.346, -10.205], [3.865, 3.617, -10.186], [1.247, 3.673, -10.179], [3.81, 6.39, -10.174], [0.288, 1.245, -9.838], [2.61, 1.297, -9.604], [4.211, 3.761, -8.873], [1.686, 6.298, -8.881], [1.268, 1.258, -8.881], [0.865, 3.76, -8.864], [3.375, 6.311, -8.871], [3.604, 1.262, -8.732], [3.784, 5.037, -8.057], [1.273, 5.028, -8.055], [1.303, 7.545, -8.024], [3.747, 7.542, -8.003], [1.23, 2.513, -8.007], [3.828, 2.525, -7.999], [5.044, 5.085, -7.146], [0.005, 7.528, -7.154], [2.526, 4.968, -7.14], [2.513, 2.547, -7.129], [2.506, 0.024, -7.071], [0.004, 2.48, -7.083], [5.038, 6.294, -6.242], [2.521, 6.276, -6.239], [5.04, 3.781, -6.236], [2.522, 3.771, -6.224], [2.515, 1.271, -6.217], [-0.0, 1.24, -6.222], [3.778, 6.287, -5.348], [1.261, 6.293, -5.349], [3.785, 3.778, -5.339], [1.256, 3.779, -5.34], [1.255, 1.254, -5.333], [3.777, 1.25, -5.332], [3.772, 7.542, -4.448], [3.782, 2.514, -4.45], [3.777, 5.035, -4.449], [1.263, 7.548, -4.448], [1.259, 5.038, -4.453], [1.253, 2.516, -4.45], [2.518, 0.0, -3.561], [2.518, 2.518, -3.561], [2.518, 5.036, -3.561], [0.0, 0.0, -3.561], [0.0, 2.518, -3.561], [0.0, 5.036, -3.561], [2.518, 1.259, -2.67], [2.518, 3.777, -2.67], [2.518, 6.294, -2.67], [0.0, 1.259, -2.67], [0.0, 3.777, -2.67], [5.036, 6.294, -2.67], [3.777, 6.294, -1.78], [3.777, 1.259, -1.78], [3.777, 3.777, -1.78], [1.259, 6.294, -1.78], [1.259, 1.259, -1.78], [1.259, 3.777, -1.78], [3.777, 7.553, -0.89], [3.777, 2.518, -0.89], [3.777, 5.036, -0.89], [1.259, 7.553, -0.89], [1.259, 2.518, -0.89], [1.259, 5.036, -0.89], [0.0, 5.036, 0.0], [0.0, 0.0, 0.0], [0.0, 2.518, 0.0], [2.518, 5.036, 0.0], [2.518, 0.0, 0.0], [2.518, 2.518, 0.0], [0.0, 6.294, 0.89], [0.0, 1.259, 0.89], [0.0, 3.777, 0.89], [2.518, 6.294, 0.89], [2.518, 1.259, 0.89], [2.518, 3.777, 0.89], [1.259, 3.777, 1.78], [1.259, 6.294, 1.78], [1.259, 1.259, 1.78], [3.777, 3.777, 1.78], [3.777, 6.294, 1.78], [3.777, 1.259, 1.78], [1.259, 5.036, 2.67], [1.259, 7.553, 2.67], [1.259, 2.518, 2.67], [3.777, 5.036, 2.67], [3.777, 7.553, 2.67], [3.777, 2.518, 2.67], [2.518, 2.518, 3.561], [2.518, 5.036, 3.561], [2.518, 0.0, 3.561], [5.036, 2.518, 3.561], [5.036, 5.036, 3.561], [5.036, 0.0, 3.561], [2.515, 3.776, 4.449], [2.519, 1.259, 4.45], [2.518, 6.295, 4.445], [-0.0, 3.777, 4.455], [5.035, 6.295, 4.451], [5.036, 1.259, 4.451], [1.261, 3.775, 5.339], [3.775, 1.256, 5.339], [3.771, 3.773, 5.34], [3.768, 6.296, 5.336], [1.262, 1.252, 5.335], [1.267, 6.292, 5.336], [3.774, 7.55, 6.23], [3.768, 5.039, 6.222], [1.26, 5.036, 6.227], [1.263, 7.547, 6.23], [3.769, 2.514, 6.228], [1.261, 2.511, 6.225], [-0.004, 5.037, 7.096], [5.037, 7.539, 7.104], [5.034, 2.516, 7.096], [2.518, 0.004, 7.134], [2.515, 5.029, 7.13], [2.513, 2.514, 7.133], [0.001, 1.228, 7.971], [5.029, 3.802, 7.965], [2.513, 6.292, 8.015], [5.034, 6.287, 8.002], [2.519, 1.281, 8.043], [2.516, 3.75, 8.039], [1.256, 6.295, 8.903], [3.776, 6.294, 8.902], [1.226, 1.261, 8.903], [1.219, 3.763, 8.893], [3.811, 3.764, 8.895], [3.809, 1.257, 8.904], [1.225, 0.01, 9.756], [3.803, 0.008, 9.762], [0.836, 2.515, 9.75], [1.228, 5.019, 9.743], [4.199, 2.513, 9.748], [3.798, 5.016, 9.745], [0.005, 0.015, 10.564], [5.034, 5.01, 10.58], [2.516, 4.995, 10.581], [2.528, 0.035, 10.631], [1.224, 2.537, 11.038], [3.82, 2.532, 11.039], [0.009, 2.61, 12.595], [2.532, 6.429, 12.72], [4.138, 0.614, 13.387], [0.921, 0.611, 13.388], [1.618, 4.373, 13.415], [3.442, 4.369, 13.416], [0.01, 6.097, 13.843], [2.527, 2.32, 13.905], [2.531, 7.503, 15.11], [0.012, 3.746, 15.129], [0.011, 1.164, 15.378], [2.529, 4.938, 15.401], [0.012, 6.296, 16.52], [2.529, 2.511, 16.519], [1.462, 0.539, 17.182], [3.991, 4.315, 17.184], [3.597, 0.54, 17.183], [1.068, 4.316, 17.185], [0.012, 2.365, 17.816], [2.53, 6.142, 17.81], [2.53, 1.14, 19.189], [0.012, 4.922, 19.187], [0.013, 7.506, 19.074], [2.531, 3.729, 19.071], [2.532, 6.276, 20.459], [0.014, 2.499, 20.47], [3.964, 0.543, 21.08], [1.437, 4.315, 21.07], [1.098, 0.543, 21.081], [3.624, 4.315, 21.07], [2.532, 2.364, 21.686], [0.014, 6.133, 21.674], [0.014, 1.138, 23.092], [2.533, 4.925, 23.061], [2.534, 7.486, 22.948], [0.016, 3.707, 22.956]]}, "structure_relaxed_in_r2scan": {"lattice_angstrom": [[5.035, 0.0, 0.0], [0.0, 7.553, 0.0], [2.463, 1.101, 38.616]], "species": ["Mo", "Mo", "B", "B", "B", "B", "Mo", "Mo", "Mo", "Mo", "Mo", "Mo", "O", "O", "O", "O", "O", "O", "C", "C", "C", "C", "C", "C", "C", "C", "C", "C", "C", "C", "C", "C", "C", "C", "C", "C", "C", "C", "C", "C", "C", "C", "C", "C", "C", "C", "C", "C", "C", "C", "C", "C", "C", "C", "C", "C", "C", "C", "C", "C", "C", "C", "C", "C", "C", "C", "C", "C", "C", "C", "C", "C", "C", "C", "C", "C", "C", "C", "C", "C", "C", "C", "C", "C", "C", "C", "C", "C", "C", "C", "C", "C", "C", "C", "C", "C", "C", "C", "C", "C", "C", "C", "C", "C", "C", "C", "C", "C", "C", "C", "C", "C", "C", "C", "C", "C", "C", "C", "C", "C", "C", "C", "C", "C", "C", "C", "C", "C", "C", "C", "C", "C", "C", "C", "C", "C", "C", "C", "C", "C", "C", "C", "C", "C", "C", "C", "C", "C", "C", "C", "O", "O", "O", "O", "O", "O", "Mo", "Mo", "B", "B", "B", "B", "Mo", "Mo", "Mo", "Mo", "Mo", "Mo", "Mo", "Mo", "B", "B", "B", "B", "Mo", "Mo", "Mo", "Mo", "Mo", "Mo", "Mo", "Mo", "B", "B", "B", "B", "Mo", "Mo", "Mo", "Mo", "Mo", "Mo"], "cartesian_positions_angstrom": [[0.07, 1.376, -14.204], [2.588, 5.12, -14.232], [1.494, 3.134, -13.627], [3.684, 3.135, -13.62], [4.072, 6.958, -13.621], [1.106, 6.956, -13.619], [0.067, 4.972, -13.042], [2.59, 1.192, -12.976], [2.602, 6.317, -11.772], [2.579, 3.798, -11.704], [0.076, 2.616, -11.639], [0.085, 7.463, -11.588], [1.316, 6.356, -10.201], [3.869, 3.594, -10.18], [1.241, 3.68, -10.175], [3.816, 6.412, -10.157], [0.332, 1.24, -9.886], [2.601, 1.299, -9.612], [4.194, 3.755, -8.873], [1.692, 6.31, -8.88], [1.299, 1.264, -8.909], [0.86, 3.767, -8.869], [3.368, 6.32, -8.862], [3.62, 1.262, -8.747], [3.776, 5.037, -8.066], [1.266, 5.038, -8.06], [1.3, 7.556, -8.033], [3.742, 7.553, -7.995], [1.227, 2.517, -8.02], [3.825, 2.515, -7.996], [5.034, 5.088, -7.148], [0.008, 7.532, -7.15], [2.52, 4.977, -7.142], [2.509, 2.556, -7.13], [2.503, 0.019, -7.067], [0.008, 2.484, -7.085], [5.035, 6.298, -6.239], [2.513, 6.276, -6.233], [5.038, 3.784, -6.235], [2.513, 3.778, -6.222], [2.516, 1.275, -6.221], [0.002, 1.243, -6.226], [3.774, 6.297, -5.347], [1.257, 6.29, -5.344], [3.779, 3.775, -5.341], [1.252, 3.78, -5.332], [1.257, 1.253, -5.339], [3.778, 1.255, -5.34], [3.773, 7.554, -4.447], [3.781, 2.512, -4.449], [3.778, 5.036, -4.454], [1.264, 7.549, -4.449], [1.258, 5.038, -4.445], [1.254, 2.512, -4.448], [2.518, 0.0, -3.561], [2.518, 2.518, -3.561], [2.518, 5.036, -3.561], [0.0, 0.0, -3.561], [0.0, 2.518, -3.561], [0.0, 5.036, -3.561], [2.518, 1.259, -2.67], [2.518, 3.777, -2.67], [2.518, 6.294, -2.67], [0.0, 1.259, -2.67], [0.0, 3.777, -2.67], [5.036, 6.294, -2.67], [3.777, 6.294, -1.78], [3.777, 1.259, -1.78], [3.777, 3.777, -1.78], [1.259, 6.294, -1.78], [1.259, 1.259, -1.78], [1.259, 3.777, -1.78], [3.777, 7.553, -0.89], [3.777, 2.518, -0.89], [3.777, 5.036, -0.89], [1.259, 7.553, -0.89], [1.259, 2.518, -0.89], [1.259, 5.036, -0.89], [0.0, 5.036, 0.0], [0.0, 0.0, 0.0], [0.0, 2.518, 0.0], [2.518, 5.036, 0.0], [2.518, 0.0, 0.0], [2.518, 2.518, 0.0], [0.0, 6.294, 0.89], [0.0, 1.259, 0.89], [0.0, 3.777, 0.89], [2.518, 6.294, 0.89], [2.518, 1.259, 0.89], [2.518, 3.777, 0.89], [1.259, 3.777, 1.78], [1.259, 6.294, 1.78], [1.259, 1.259, 1.78], [3.777, 3.777, 1.78], [3.777, 6.294, 1.78], [3.777, 1.259, 1.78], [1.259, 5.036, 2.67], [1.259, 7.553, 2.67], [1.259, 2.518, 2.67], [3.777, 5.036, 2.67], [3.777, 7.553, 2.67], [3.777, 2.518, 2.67], [2.518, 2.518, 3.561], [2.518, 5.036, 3.561], [2.518, 0.0, 3.561], [5.036, 2.518, 3.561], [5.036, 5.036, 3.561], [5.036, 0.0, 3.561], [2.516, 3.776, 4.446], [2.519, 1.258, 4.447], [2.518, 6.295, 4.444], [0.001, 3.776, 4.45], [5.036, 6.294, 4.452], [5.039, 1.26, 4.45], [1.262, 3.778, 5.337], [3.775, 1.262, 5.334], [3.772, 3.774, 5.334], [3.769, 6.292, 5.333], [1.264, 1.26, 5.336], [1.268, 6.296, 5.334], [3.774, 7.552, 6.22], [3.772, 5.035, 6.222], [1.262, 5.039, 6.226], [1.264, 7.552, 6.225], [3.774, 2.518, 6.229], [1.261, 2.518, 6.229], [-0.002, 5.046, 7.095], [5.036, 7.546, 7.096], [5.035, 2.516, 7.102], [2.52, 0.01, 7.125], [2.519, 5.027, 7.128], [2.517, 2.517, 7.133], [-0.002, 1.231, 7.969], [5.037, 3.804, 7.962], [2.517, 6.297, 8.005], [5.035, 6.294, 7.994], [2.516, 1.282, 8.041], [2.517, 3.751, 8.039], [1.256, 6.293, 8.901], [3.779, 6.297, 8.897], [1.222, 1.261, 8.904], [1.223, 3.768, 8.896], [3.814, 3.773, 8.893], [3.81, 1.268, 8.905], [1.23, 0.01, 9.754], [3.798, 0.012, 9.752], [0.831, 2.52, 9.763], [1.242, 5.016, 9.743], [4.208, 2.526, 9.762], [3.79, 5.021, 9.741], [-0.003, 0.015, 10.566], [5.034, 5.021, 10.569], [2.517, 4.991, 10.564], [2.514, 0.036, 10.603], [1.234, 2.55, 11.038], [3.814, 2.552, 11.039], [0.01, 2.555, 12.648], [2.53, 6.387, 12.875], [4.149, 0.604, 13.454], [0.912, 0.605, 13.453], [1.622, 4.352, 13.479], [3.439, 4.353, 13.479], [0.014, 6.084, 13.89], [2.531, 2.286, 13.879], [2.531, 7.5, 15.164], [0.013, 3.731, 15.166], [0.014, 1.164, 15.446], [2.531, 4.904, 15.467], [0.014, 6.273, 16.554], [2.531, 2.498, 16.534], [1.488, 0.539, 17.238], [4.018, 4.308, 17.234], [3.576, 0.54, 17.237], [1.046, 4.308, 17.234], [0.015, 2.36, 17.879], [2.532, 6.144, 17.87], [2.532, 1.142, 19.24], [0.015, 4.918, 19.229], [0.014, 7.495, 19.116], [2.532, 3.716, 19.122], [2.532, 6.269, 20.507], [0.014, 2.496, 20.516], [3.99, 0.529, 21.119], [1.463, 4.31, 21.118], [1.076, 0.528, 21.119], [3.604, 4.31, 21.118], [2.532, 2.346, 21.753], [0.015, 6.118, 21.738], [0.016, 1.129, 23.153], [2.532, 4.91, 23.138], [2.535, 7.468, 22.988], [0.016, 3.68, 23.007]]}}], "run_times": ["structure search with the learned potential PET-MAD, 2 runs (136 to 192 atoms): 1,222 to 1,368 s each on 16 vCPUs (AMD EPYC).", "r²SCAN relaxation in our DFT code (192 atoms): 285 s on 16 vCPUs (AMD EPYC).", "r²SCAN single point in our DFT code (192 atoms): 630 s on 16 vCPUs (AMD EPYC)."]}